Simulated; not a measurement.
{"formula": "MgV2O6", "space_group": "C2/m", "property": "a calculation that gave no result", "of": {"calculation": "a search for hops corrected by DFT", "settings": {"ion": "Mg", "by": "interstitial", "directions": 1}}, "method": {"name": "a search for hops corrected by DFT, for the crystal as relaxed in r²SCAN", "program": "UPET 0.3.1, and the DFT code"}, "notes": ["The remaining notes are on the crystal's structure and ground state.", "A real form can lie above another if it is made at high pressure or temperature. DFT can also misrank two forms, as r²SCAN puts rutile above anatase, and hcp Co above bcc.", "In our tests on thirteen oxides of pentavalent V, the gap in r²SCAN was from 13% narrower than the measured one to 30% wider, and more often wider."], "caution": "The crystal's structure or ground state is in some doubt; see the notes after the results.", "structure": {"cell": {"a": 9.326, "b": 3.44, "c": 6.784, "beta": 111.57}, "sites": [["Mg", "2a", 0, 0, 0], ["V", "4i", 0.1952, 0, 0.6596], ["O", "4i", 0.0417, 0, 0.7267], ["O", "4i", 0.3085, 0, 0.4364], ["O", "4i", 0.3489, 0, 0.8854]], "relaxed_in": "r²SCAN", "starting_structure": "a measured one from the Crystallography Open Database"}, "ground_state": {"method": "r²SCAN", "program": "dft", "energy_above_hull_meV_per_atom": 13, "magnetic_order": "none"}, "notes_on_the_results": {"notes": ["No barrier is given for interstitial Mg, since DFT didn't settle the saddle in 10 steps from the learned potential's structure. The search ran in the learned potential PET-OMat, in a supercell of 72 atoms that repeats every 9.3 Å, with the crystal's lattice held. The interstitial is made by adding Mg²⁺, against a uniform background charge. As the potential relaxes it in this supercell, without DFT, the interstitial can rest in several forms. Form A is at (0.49, 0.00, 0.24), with 6 O at 1.95 to 2.15 Å and 3 V at 2.75 to 2.87 Å. Form B, which is 0.59 eV higher, is at (0.00, 0.50, 0.50), with 6 O at 1.92 to 2.07 Å and 4 V at 2.67 Å. Form C, which is 0.73 eV higher, is at (0.27, 0.00, 0.07), with 6 O at 1.91 to 2.24 Å, 1 more O at 2.53 Å and 3 V at 2.63 to 2.76 Å. Form D, which is 0.78 eV higher, is a pair of Mg atoms 2.92 Å apart that share one Mg site. In r²SCAN, form A is the lowest, and form B is 0.31 eV higher. Energies are counted from the interstitial's lowest form, and the potential's values, in the same supercell, are in brackets. Those, and the lengths of the hops, come from structures that the potential relaxed and DFT didn't. The interstitial's hops calculated in r²SCAN are one from form A to form C, of 1.94 Å in the ac plane, with its saddle at 1.21 eV (1.18); one from form C to form D, in which 2 atoms move together, by 1.44 and 0.94 Å, at 1.90 eV (0.82). DFT's steps broke off before they had settled the saddle at 1.90 eV, so that energy is only the last step's, and is no result. The potential's own energies, on structures that it relaxed and DFT didn't, give 1.18 eV in this supercell. DFT has no energy for the saddle that limits the path, and each figure that it has comes from a run that broke down, so it is no result. Within one search, any second potential only recalculates the energies, with no atom moved, and its figures aren't given here.", "The remaining notes are on the crystal's structure and ground state.", "The crystal lies 13 meV per atom above another structure of this formula, one built by analogy with a form of NiV₂O₆, in space group C2/c."]}, "run_times": {"this_calculation": ["The learned potential PET-MAD, relaxations and nudged elastic bands for an interstitial's hops (73 atoms, at least 20 paths, minima and saddles relaxed again with 289 atoms): 2.2 h on 16 vCPUs (AMD EPYC).", "The learned potential PET-OMat, relaxations and nudged elastic bands for an interstitial's hops (73 atoms, at least 5 paths, minima and saddles relaxed again with 289 atoms): 4.9 min on 16 vCPUs (Intel Xeon).", "The learned potential PET-OMat, finite-difference Hessian to precondition DFT's steps, 4 runs (73 atoms): 31 to 34 s each on 4 vCPUs (Intel Xeon), summing to 2.2 min.", "r²SCAN single point, 19 runs (73 atoms, 1 k-point, charged cell): 22 to 34 s each on 4 vCPUs (AMD EPYC), summing to 9.4 min.", "Together these used 37 vCPU-hours."]}}